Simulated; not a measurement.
{"formula": "PbThCl6", "space_group": "R-3", "property": "relaxed structure and formation energy", "method": {"name": "r²SCAN+rVV10", "program": "our DFT code"}, "notes": ["A learned potential took the relaxation's first steps, and DFT finished it. No distortion of lower symmetry was looked for, except any that an order of spins or orbitals brings, so the crystal may be unstable against one.", "The values with spin–orbit coupling rest on a further run, with no atom moved. All the others leave it out. In our tests on ThN and ThTe, the coupling raised the formation energy by 0.01 eV per atom in our DFT code, but by 0.06 and 0.03 in VASP.", "The hull is built from a list of measured and predicted phases of these elements, in the same method. Most of those were relaxed by a learned potential and then loosely by DFT, which in a few left the potential's cell as it was.", "In our tests the cohesive energies of Th to Cm missed by up to 1 eV per atom.", "Without spin–orbit coupling, which lowers free atoms of Tl, Pb, Bi and Po, the cohesive energy is too high.", "The formation energy is relative to fcc Pb, fcc Th and Cl₂ molecules.", "Our list of phases has no other structure of this formula, so none was compared.", "Thorium has no stable isotope, so this crystal is radioactive.", "Without spin–orbit coupling, the gap in r²SCAN+rVV10 of a halide of Tl or Pb is typically about 10% too narrow.", "With spin–orbit coupling a gap in r²SCAN+rVV10 is usually too narrow, so it needn't be nearer the real one than the gap without."], "structure": {"cell": {"a": 6.691, "c": 19.107}, "sites": [["Pb", "3a", 0, 0, 0], ["Th", "3b", 0, 0, 0.5], ["Cl", "18f", -0.0248, 0.3159, 0.581]], "relaxed_in": "r²SCAN+rVV10", "before_relaxation": {"source": "a calculated one from the Alexandria database", "space_group": "R-3", "cell": {"a": 7.025, "c": 19.371}, "sites": [["Pb", "3a", 0, 0, 0], ["Th", "3b", 0, 0, 0.5], ["Cl", "18f", 0.0027, 0.3154, 0.5803]]}}, "values": {"formation_energy_eV_per_atom": -2.094, "energy_above_hull_meV_per_atom": 73, "cohesive_energy_eV_per_atom": 4.26, "band_gap_eV": 4.46, "gap_is_direct": false, "least_direct_gap_eV": 4.49, "density_g_per_cm3": 4.38, "volume_Å3_per_atom": 30.87, "magnetic_order": "none", "formation_energy_with_spin_orbit_eV_per_atom": -2.053, "band_gap_with_spin_orbit_eV": 3.78, "least_direct_gap_with_spin_orbit_eV": 3.85, "dimensions_of_bonding": 3, "is_polar": false, "nearest_neighbours_Å": {"Th–Cl": 2.69, "Pb–Cl": 2.88}, "neighbours": {"Pb": "6 Cl at 2.88 Å [PbCl₆ octahedron]", "Th": "6 Cl at 2.69 Å [ThCl₆ octahedron]", "Cl": "1 Th at 2.69 Å and 1 Pb at 2.88 Å"}, "lowest_mixture_of_other_formulas": [{"formula": "ThCl4", "space_group": "I4_1/a", "share_of_atoms": 0.625, "formation_energy_eV_per_atom": -2.589, "structure_is_from": "the Materials Project"}, {"formula": "PbCl2", "space_group": "Pnma", "share_of_atoms": 0.375, "formation_energy_eV_per_atom": -1.464, "structure_is_from": "the Materials Project"}], "energy_above_that_mixture_meV_per_atom": 73}, "notes_on_the_results": {"notes": ["Through its 6 Cl, Pb shares corners with 6 Th. Through its 6 Cl, Th shares corners with 6 Pb.", "No moments survive from a start with parallel spins.", "The band gap is indirect, from a point near k = (0.11, 0.17, 0.11) to Γ. At their nearest, the two edges' k-points lie 0.27 Å⁻¹ apart. The least direct gap lies at a point near k = (0.18, 0.05, 0.1). Here k is in the reciprocal axes of the conventional cell."], "on_the_method": {"known_error": "On compounds with a large volume per atom in our tests, it missed measured formation enthalpies by 0.06 eV per atom and volumes by 1.7% on average. Its competing phases and elements may have used any of our builds. Put on one zero, their energies agreed within 0.13 meV per atom in nine of ten, but about one magnetic run in fifty ended in another state."}}, "run_times": {"relaxation_and_ground_state": ["The learned potential PET-MAD, first guess at the structure, which DFT may not use (8 atoms): 12 s on 4 vCPUs (AMD EPYC).", "Our DFT code, r²SCAN+rVV10 single point, 3 runs (8 atoms): from 7 s (25 k-points) to 13 s (196 k-points) on 4 vCPUs (AMD EPYC), summing to 30 s.", "Our DFT code, r²SCAN+rVV10 relaxation (8 atoms, 50 k-points, 6 steps): 17 s on 4 vCPUs (AMD EPYC).", "Our DFT code, r²SCAN+rVV10 single point with band energies, 3 runs (8 atoms, 50 k-points): from 11 s (bands at 30 k-points) to 15 s (bands at 40 k-points) on 4 vCPUs (AMD EPYC), summing to 40 s.", "Our DFT code, r²SCAN+rVV10+SOC single point with band energies, 2 runs (8 atoms, 25 k-points): 7 s (bands at 11 k-points) and 7 s (with a search for the band edges over many further k-points) on 16 vCPUs (AMD EPYC).", "Together these used 10 vCPU-minutes."]}}